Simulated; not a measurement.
{"formula": "Sr4ZnIn3", "space_group": "P4/mmm", "property": "surface energy and work function", "of": {"face": "(1 0 0)", "terminations": ["4 Sr, with ZnIn3 at 2.01 Å beneath it as cut", "ZnIn3, with 4 Sr at 2.01 Å beneath it as cut"]}, "method": {"name": "r²SCAN on a slab", "program": "dft", "known_error": "In our r²SCAN tests, work functions were 0.2 eV too low on average and up to 0.7 (37 faces of 16 crystals), and five elements' mean surface energies within 21% of measurement; compounds' are untested."}, "notes": ["The surface stress is rough: in our test on one face of a metal, it went from 0.8 to 1.9 N/m with the mesh and the thickness.", "The cut breaks 18.5 Sr–In (3.49 to 3.53 Å), 6.2 Sr–Sr (4.01 Å) and 6.2 Sr–Zn (3.41 Å) bonds per nm², for the two new faces together.", "The slab's two sides differ, so its energy and stress are their means, and any pair of numbers is in the order of the terminations.", "The slab is bare and stoichiometric. A learned potential (PET-OMat) chose its cut and starting positions, from which r²SCAN relaxed it, with its middle held. A reconstruction may have been missed, and no other thickness was tried."], "structure": {"cell": {"a": 4.012, "c": 16.161}, "sites": [["Sr", "2g", 0, 0, 0.1174], ["Sr", "2g", 0, 0, 0.3737], ["Zn", "1c", 0.5, 0.5, 0], ["In", "1d", 0.5, 0.5, 0.5], ["In", "2h", 0.5, 0.5, 0.2469]], "relaxed_in": "r²SCAN", "starting_structure": "a calculated one from the Alexandria database", "slab": {"atoms": 24, "thickness_A": 12.0, "surface_cell": {"a": 4.01, "b": 16.16, "gamma": 90.0}}}, "values": {"mean_surface_energy_J_per_m2": 0.81, "work_function_eV": [2.51, 3.99], "mean_tensile_surface_stress_averaged_over_directions_N_per_m": 0.2, "outer_atoms_move_out_from_slab_middle_A": [{"Sr": -0.12}, {"Zn": -0.26, "In": -0.12}]}, "ground_state": {"method": "r²SCAN", "program": "dft", "energy_above_hull_meV_per_atom": 34, "magnetic_order": "none"}, "notes_on_the_results": {"notes": ["Another cut of this face gives 0.84 J/m², as the mean of its two sides.", "Another cut of this face gives 0.83 J/m²."]}, "run_times": {"this_property": ["The learned potential PET-OMat, first guess at the structure, which DFT may not use (8 atoms): 8 s on 4 vCPUs (AMD EPYC).", "The learned potential PET-OMat, screening and relaxations of candidate slabs, 3 runs (at most 112 atoms): from 31 s (1 face) to 3.5 min (15 faces) on 16 vCPUs, summing to 4.9 min.", "r²SCAN relaxation in a fixed cell, 5 runs (cell with vacuum): from 14 s (16 atoms, 45 k-points, 5 steps) to 67 s (24 atoms, 27 k-points, 5 steps) on 16 vCPUs, summing to 3.6 min.", "r²SCAN relaxation in a fixed cell (8 atoms, 81 k-points, cell with vacuum, 4 steps): 54 s on 4 vCPUs (Intel Xeon).", "r²SCAN single point, 9 runs: from 13 s (16 atoms, 98 k-points, cell with vacuum) to 2.9 min (24 atoms, 56 k-points, cell with vacuum) on 16 vCPUs, summing to 6.8 min.", "r²SCAN single point (8 atoms, 196 k-points, cell with vacuum): 54 s on 4 vCPUs (Intel Xeon).", "Together these used 4.2 vCPU-hours.", "These runs were for 6 cuts of its faces together."]}}